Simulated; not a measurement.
{"formula": "NaGaTeSe", "space_group": "Cc", "property": "spin–orbit splittings at the band edges", "method": {"name": "r²SCAN with spin–orbit coupling", "program": "dft", "known_error": "In our tests on 11 semiconductors with no atom heavier than tellurium, r²SCAN's split-off energies were typically 5% under the measured ones (in Carrier and Wei, arXiv:cond-mat/0403409), while its gaps are usually too narrow, and its spin splittings have had only one test against measurement (Sakano et al., arXiv:1205.3005)."}, "notes": ["The bands, and so the gap, were made self-consistent with spin–orbit coupling, with no atom moved.", "Coordinates of k are in the reciprocal axes of the conventional cell.", "The remaining notes are on the crystal's structure and ground state.", "The gap in r²SCAN+rVV10 is typically 20 to 30% too narrow, by our tests.", "With spin–orbit coupling a gap in r²SCAN+rVV10 is usually too narrow, so it needn't be nearer the real one than the gap without."], "caution": "Some of these results are doubtful; see the notes after them.", "structure": {"cell": {"a": 9.35, "b": 10.213, "c": 6.483, "beta": 132.14}, "sites": [["Na", "4a", 0, 0.1348, 0], ["Ga", "4a", -0.006, 0.3849, 0.4156], ["Te", "4a", 0.1307, 0.1542, 0.6523], ["Se", "4a", 0.0866, 0.4079, 0.1504]], "relaxed_in": "r²SCAN+rVV10", "starting_structure": "a calculated one from the Open Quantum Materials Database"}, "values": {"r²SCAN_gap_without_the_coupling_eV": 2.24, "r²SCAN_gap_with_the_coupling_eV": 2.13, "valence_top_at": "near k = (0, 0.04, 0)", "conduction_bottom_at": "near k = (0, 0.01, 0.01)", "valence_spin_splitting_meV": 17, "valence_spin_splitting_coefficient_α_eV_Å": 0.34, "conduction_spin_splitting_meV": 4, "conduction_spin_splitting_coefficient_α_eV_Å": 0.25}, "ground_state": {"method": "r²SCAN+rVV10", "program": "dft", "energy_above_hull_meV_per_atom": 16, "magnetic_order": "none"}, "notes_on_the_results": {"notes": ["Without the coupling, the valence edge at Γ has three levels within 612 meV. With it, the second pair of levels there lies 419 meV lower than the first, and the third 964 meV lower. The closest fit to one threefold level has a split-off energy of 632 meV. That doesn't count as a value, since levels so far apart may be unrelated, and fit by chance.", "Without the coupling, the conduction edge isn't a threefold level that lies clear of the other bands, so it gets no split-off energy.", "Spins at the valence edge: the band's two branches lie 17 meV apart. The edge lies 0.026 Å⁻¹ from Γ, where time reversal makes them meet, and 4.8 meV higher than the band there. Near Γ they part by 2αk, with a linear coefficient α of 0.34 eV Å along [0 1 0], 0.26 roughly along [2 0 3], and next to nothing at right angles to both. The spins mix Rashba's pattern with Dresselhaus's. Their component along any one axis makes up at most 58% of their squared length, with each direction of k weighted by its splitting squared. Rashba's pattern makes up 31% of the spins' squared length, with the same weights.", "Spins at the conduction edge: the band's two branches lie 4.5 meV apart. The edge lies 0.010 Å⁻¹ from Γ, where time reversal makes them meet, and under 1 meV lower than the band there. Near Γ they part by 2αk, with a linear coefficient α of 0.25 eV Å roughly along [1 0 3], 0.15 along [0 1 0], and next to nothing at right angles to both. The spins circle round the point at right angles to k, in Rashba's pattern. Their component along any one axis makes up at most 73% of their squared length, with each direction of k weighted by its splitting squared. Rashba's pattern makes up 92% of the spins' squared length, with the same weights.", "The remaining notes are on the crystal's structure and ground state.", "The crystal's relaxation moved far from the starting structure."]}, "run_times": {"this_property": ["r²SCAN single point, 2 runs (8 atoms): 12 s (180 k-points) and 14 s (48 k-points) on 4 vCPUs.", "r²SCAN single point with band energies, 2 runs (8 atoms, 48 k-points): 15 s (bands at 5 k-points) and 42 s (bands at 96 k-points) on 4 vCPUs (Intel Xeon).", "r²SCAN+SOC single point with band energies (8 atoms, 48 k-points, with a search for the band edges over many further k-points): 48 s on 16 vCPUs (Intel Xeon).", "Together these used 18 vCPU-minutes."]}}